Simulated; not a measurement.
{"title": "The residual resistivity of MoSi2 (C11b) with a long-range order of 0.76", "composition, at.%": {"Mo": 33.3, "Si": 66.7}, "the perfect crystal": "MoSi2 (C11b), I4/mmm (139)", "series": ["The residual resistivity of MoSi2 (C11b) as it loses its order", "The residual resistivity of silicides with a long-range order of about 0.75"], "method": "The Kubo–Greenwood formula, summed by our own script on the levels and velocities of plane-wave PAW DFT in VASP 6.6.1, in PBEsol, r²SCAN and LDA, all on structures that PBEsol relaxed at 400 eV on 2×2×2 k-points. Each method has one self-consistent run on each cell, on 8 other inequivalent k-points, at 400 eV, with a Gaussian smearing of 0.1 eV and the PBE PAW datasets Si and Mo. The moments are collinear and began parallel, but were free to turn over, and no other magnetic order was tried. Each spin's resistivity is fitted alone, and the two are combined in parallel, as if no spin flipped. PBEsol comes first, since r²SCAN tends to overestimate metals' moments. Since weak moments are easily lost, each run's charge first settled without spin, and moments of 1.2 μB on each Mo then had 20 steps of plain mixing, before Pulay's. The atoms' relaxation had no spin. The perfect crystal was run without spin. A periodic cell conducts perfectly by itself, so each one's conductivity, as a mean over directions, was summed with an added scattering rate η of 0.1 to 0.5 eV (a Lorentzian's half width), and fitted to 1/(ρ + aη) + cη. The result is the cells' mean ρ, and the extrapolation is our own. The atoms are at rest, so it leaves out phonons, as well as grain boundaries, surfaces, spin–orbit coupling and localisation beyond the cell.", "structures found by": "Three supercells of different shapes each had 63 Mo and 126 Si sites. In each, 10 random atoms of each element swapped places. The long-range order is 1 less the shares of each element's sites that hold the other, so that 0 is random. Each cell was shaken and relaxed on the learned potential PET-MAD, and PBEsol then relaxed its atoms and its cell. The disorder is frozen in, and wasn't annealed. We didn't calculate whether the crystal would hold so much, or would hold it in this form, so a real film may instead have other defects, clusters or a second phase.", "our tests": "We compared about 680 of our results with about 3 defects for each 100 sites, in PBEsol, with the dilute limit by another method and program, which they needn't match exactly. In hosts with ample carriers, about 530 defects with no spin gave a median of 0.99 times that limit, with four fifths between 0.78 and 1.22 times, and all between 0.3 and 2.5. Another 70 weak scatterers, whose limit is under 5 µΩ·cm, gave 0.8 to 2.3 times, and 34 that were run with spin 0.2 to 1.9. In semimetals and other hosts with few carriers, 46 gave 0.1 to 3.3 times. That leaves out the cases that we call unresolved and ten whose guests lay in another place, and no larger amount was compared. The functionals share these errors, so their spread is no bound on them.", "lab check": "This method narrowly passed its lab check on crystals. r²SCAN (or PBEsol, for three with moments) was off by a factor of 1.32 on average, where our limit for passing is 1.35, against the measured residual resistivities of 21 crystals with 2 to 26% of vacancies or solutes. It gave 0.6 to 1.3 times the measured value, but 3.5 times for one nitride whose perfect crystal is unstable. It put in the right order all ten pairs that differ only in amount, and whose measured values differ by over 20%. None had interstitials or exchanged atoms, and none was of NiAl, TiN, Ru, Mo, Rh or Ir.", "doubts": ["Some of these results are doubtful; see the notes after them."], "results": {"PBEsol": {"the residual resistivity, in µΩ·cm": 399, "the same from each cell alone, µΩ·cm": [400, 427, 371], "the same from η of 0.2 to 0.6 eV, µΩ·cm": 385, "the same for each spin alone, along the starting moments and against them, as a mean over the cells with spin, µΩ·cm": [800, 800], "the same for the perfect crystal, which should give zero, µΩ·cm": 3.2, "states at the Fermi level, per eV and atom": 0.29, "the perfect crystal's states there": 0.081, "energy over the perfect crystal, eV per atom": 0.292, "mean and largest size of an atom's moment, μB": [0.0, 0.0], "each cell's net moment and the sum of its atoms' moments' sizes, μB": [[0.0, 0.0], [0.0, 0.0], [0.0, 0.0]]}, "r²SCAN": {"the residual resistivity, in µΩ·cm": 435, "the same from each cell alone, µΩ·cm": [440, 458, 407], "the same from η of 0.2 to 0.6 eV, µΩ·cm": 421, "the same for each spin alone, along the starting moments and against them, as a mean over the cells with spin, µΩ·cm": [870, 870], "the same for the perfect crystal, which should give zero, µΩ·cm": 3.7, "states at the Fermi level, per eV and atom": 0.26, "the perfect crystal's states there": 0.068, "energy over the perfect crystal, eV per atom": 0.31, "mean and largest size of an atom's moment, μB": [0.0, 0.0], "each cell's net moment and the sum of its atoms' moments' sizes, μB": [[0.0, 0.0], [0.0, 0.0], [0.0, 0.0]]}, "LDA": {"the residual resistivity, in µΩ·cm": 395, "the same from each cell alone, µΩ·cm": [395, 422, 367], "the same from η of 0.2 to 0.6 eV, µΩ·cm": 381, "the same for each spin alone, along the starting moments and against them, as a mean over the cells with spin, µΩ·cm": [790, 790], "the same for the perfect crystal, which should give zero, µΩ·cm": 3.1, "states at the Fermi level, per eV and atom": 0.3, "the perfect crystal's states there": 0.082, "energy over the perfect crystal, eV per atom": 0.293, "mean and largest size of an atom's moment, μB": [0.0, 0.0], "each cell's net moment and the sum of its atoms' moments' sizes, μB": [[0.0, 0.0], [0.0, 0.0], [0.0, 0.0]]}}, "the methods' range, as % of their mean": 10, "each element's rough share of the states at the Fermi level within the atoms' spheres, in PBEsol, %": {"Mo": 81, "Si": 19}, "the relaxed cells, in PBEsol": {"density, g/cm³": 6.14, "the perfect crystal's density, g/cm³": 6.35, "swelling over the perfect crystal with as many sites, % by volume (unsure by 0.5 points or more)": 3.4, "the largest principal strain of any cell against the perfect crystal, at equal volumes, % (unsure by up to 2 points)": 2.0, "rms move of the atoms from their sites, Å": 0.28, "shortest and typical distance from an atom of the first element to the nearest of the second, Å": {"Mo–Mo": [2.47, 3.0], "Mo–Si": [2.32, 2.53], "Si–Si": [2.3, 2.52]}}, "the first cell": {"vectors, Å": [[-11.176, 4.842, 3.919], [6.437, 9.671, 7.996], [1.53, 8.083, -11.96]], "atoms, Å": [["Si", 1.57, 8.07, -9.22], ["Si", 1.54, 8.09, -6.72], ["Si", -3.28, 3.42, 2.63], ["Si", -1.83, 11.58, -6.57], ["Si", -1.67, 4.66, -1.32], ["Si", -1.55, 4.92, 1.41], ["Si", -0.16, 6.27, -5.4], ["Si", -0.19, 6.23, -2.61], ["Si", 1.65, 11.42, -9.2], ["Si", 1.63, 11.39, -6.63], ["Si", 1.51, 4.87, -1.26], ["Si", 1.7, 5.0, 1.41], ["Si", -6.41, 12.93, -5.31], ["Si", -6.81, 6.68, 0.15], ["Si", -6.4, 6.5, 2.69], ["Si", -6.46, 6.56, 5.23], ["Si", -4.76, 7.95, -1.27], ["Si", -4.76, 8.05, 1.34], ["Si", -3.09, 9.67, -5.33], ["Si", -3.19, 6.48, 2.69], ["Si", -1.72, 14.5, -6.63], ["Si", -1.66, 8.05, -1.38], ["Si", -1.51, 8.05, 1.39], ["Si", -0.29, 10.1, -8.02], ["Si", 0.04, 9.7, -5.39], ["Si", 0.02, 9.69, -2.81], ["Si", -0.06, 12.96, -5.33], ["Si", -0.12, 12.96, -2.79], ["Si", 0.11, 6.66, 2.81], ["Si", 1.49, 14.53, -6.58], ["Si", 1.28, 7.69, -4.01], ["Si", 1.58, 8.04, -1.43], ["Si", 1.55, 8.11, 1.02], ["Si", 3.26, 9.73, -5.31], ["Si", 3.22, 9.72, -2.77], ["Si", 3.17, 12.98, -5.26], ["Si", 3.07, 13.02, -2.61], ["Si", 4.83, 14.49, -6.63], ["Si", -7.96, 11.33, -1.42], ["Si", -7.93, 11.27, 1.25], ["Si", -7.98, 8.18, 6.62], ["Si", -6.45, 16.24, -2.65], ["Si", -6.4, 9.68, 2.66], ["Si", -6.52, 9.86, 5.32], ["Si", -4.83, 11.14, -1.24], ["Si", -4.84, 11.21, 1.32], ["Si", -4.87, 8.02, 6.55], ["Si", -3.29, 16.18, -2.7], ["Si", -3.25, 9.62, 2.71], ["Si", -3.25, 9.7, 5.27], ["Si", -1.63, 11.0, -1.49], ["Si", -1.39, 10.72, 1.6], ["Si", -0.05, 16.12, -5.25], ["Si", -0.05, 16.07, -2.64], ["Si", -0.17, 9.65, 5.33], ["Si", 1.67, 11.32, -1.42], ["Si", 1.66, 11.14, 1.22], ["Si", 2.1, 8.54, 4.64], ["Si", 3.17, 16.14, -5.08], ["Si", 3.09, 16.04, -2.57], ["Si", 3.26, 9.55, 2.44], ["Si", 3.61, 10.09, 5.67], ["Si", 4.8, 11.31, -1.39], ["Si", 4.79, 11.26, 1.19], ["Si", 6.38, 16.19, -5.2], ["Si", 6.41, 16.12, -2.61], ["Si", -6.36, 12.91, 2.54], ["Si", -6.43, 12.83, 5.15], ["Si", -4.75, 14.63, -1.33], ["Si", -4.79, 14.56, 1.19], ["Si", -4.79, 17.83, -1.38], ["Si", -4.82, 17.81, 1.25], ["Si", -4.85, 11.44, 6.59], ["Si", -4.78, 11.42, 9.25], ["Si", -2.85, 12.45, 0.15], ["Si", -3.19, 12.86, 2.61], ["Si", -3.16, 12.94, 5.22], ["Si", -1.79, 14.53, -1.45], ["Si", -1.51, 14.59, 1.01], ["Si", -3.48, 9.67, 7.81], ["Si", -1.58, 17.72, -1.47], ["Si", -1.7, 17.79, 1.25], ["Si", -1.52, 11.38, 6.64], ["Si", -1.58, 11.33, 9.23], ["Si", -0.21, 12.38, 0.21], ["Si", -0.01, 12.78, 2.66], ["Si", 0.24, 12.79, 5.19], ["Si", 1.76, 14.46, 1.29], ["Si", 1.72, 17.83, -1.4], ["Si", 1.77, 17.82, 1.35], ["Si", 2.09, 11.11, 3.9], ["Si", 1.73, 11.22, 6.92], ["Si", 3.24, 19.42, -2.59], ["Si", 3.24, 12.92, 2.63], ["Si", 4.75, 14.51, -1.34], ["Si", 4.75, 14.48, 1.25], ["Si", 4.79, 17.67, -1.29], ["Si", -1.61, 8.01, -6.71], ["Si", -1.55, 1.67, 1.23], ["Si", 6.3, 12.94, 2.51], ["Si", 0.62, 2.7, -3.29], ["Si", -4.85, 14.48, 6.45], ["Si", -4.85, 14.5, 9.35], ["Si", -3.2, 16.12, 2.53], ["Si", -3.21, 16.08, 5.08], ["Si", -1.63, 21.03, -1.33], ["Si", -8.02, 11.33, -6.69], ["Si", -1.26, 14.34, 6.39], ["Si", -7.97, 4.75, 1.36], ["Si", 0.15, 16.52, 0.09], ["Si", -0.01, 16.15, 2.55], ["Si", -0.04, 16.13, 5.01], ["Si", -4.86, 11.31, -9.34], ["Si", -4.86, 11.22, -6.76], ["Si", -4.78, 4.89, 1.26], ["Si", -3.2, 6.41, -5.37], ["Si", -3.22, 6.3, -2.71], ["Si", -3.18, 19.38, 2.61], ["Si", -9.59, 9.69, -2.77], ["Si", -2.9, 15.63, 7.48], ["Si", -9.68, 6.53, 2.79], ["Si", -8.03, 14.58, -6.61], ["Si", -8.09, 8.16, -1.45], ["Si", -8.16, 8.24, 1.39], ["Si", -6.47, 9.6, -5.44], ["Si", -6.37, 9.59, -2.68], ["Mo", -9.62, 12.9, -7.9], ["Mo", -3.17, 3.26, 0.17], ["Mo", -1.63, 4.76, -4.03], ["Mo", -0.04, 6.41, -7.98], ["Mo", 0.08, 3.36, 0.29], ["Mo", 1.58, 4.91, -4.04], ["Mo", -6.47, 12.91, -8.01], ["Mo", -6.05, 12.85, -2.69], ["Mo", -4.8, 8.0, -4.16], ["Mo", -3.17, 9.69, -7.99], ["Mo", -3.39, 9.71, -2.68], ["Mo", -4.86, 4.88, 3.93], ["Mo", -3.74, 12.97, -5.22], ["Mo", -3.28, 12.7, -2.36], ["Mo", -3.09, 6.46, 0.1], ["Mo", -1.53, 7.98, -4.05], ["Mo", -0.05, 12.95, -7.94], ["Mo", -0.05, 6.46, -0.09], ["Mo", -7.99, 14.58, -4.0], ["Mo", 3.17, 12.96, -7.87], ["Mo", 3.16, 6.48, -0.1], ["Mo", 2.72, 7.02, 2.83], ["Mo", -7.98, 11.25, -4.05], ["Mo", -8.0, 8.12, 3.95], ["Mo", -6.42, 9.6, 0.0], ["Mo", -4.92, 11.05, -4.16], ["Mo", -4.82, 8.1, 3.98], ["Mo", -3.17, 9.6, 0.12], ["Mo", -1.55, 11.29, -4.09], ["Mo", -1.69, 8.03, 4.09], ["Mo", 0.06, 9.7, -0.17], ["Mo", 0.66, 9.5, 2.95], ["Mo", 1.58, 11.32, -4.05], ["Mo", 3.24, 9.67, -0.2], ["Mo", 4.8, 11.39, -3.98], ["Mo", -6.31, 12.97, 7.96], ["Mo", -6.39, 12.91, -0.03], ["Mo", -4.91, 14.79, -3.97], ["Mo", -6.32, 9.77, 7.91], ["Mo", -4.77, 11.31, 3.94], ["Mo", -1.73, 14.57, -4.07], ["Mo", -1.63, 11.29, 4.03], ["Mo", 1.55, 14.54, -3.99], ["Mo", 0.74, 14.35, -0.88], ["Mo", 0.05, 9.7, 7.95], ["Mo", 3.26, 12.85, -0.03], ["Mo", 2.76, 12.76, 5.4], ["Mo", 4.79, 14.56, -3.99], ["Mo", 4.83, 17.74, -3.81], ["Mo", 4.77, 11.21, 3.74], ["Mo", -1.11, 2.19, -1.68], ["Mo", -4.76, 17.77, 3.87], ["Mo", -4.78, 14.48, 3.83], ["Mo", -3.24, 16.26, -0.08], ["Mo", -3.18, 13.04, 7.92], ["Mo", -1.6, 14.48, 3.73], ["Mo", 0.07, 12.86, 8.03], ["Mo", 1.54, 14.57, 3.75], ["Mo", -5.2, 5.39, -1.24], ["Mo", 3.2, 16.15, 0.0], ["Mo", -3.17, 19.39, -0.07], ["Mo", -1.59, 17.74, 3.9], ["Mo", 0.01, 19.3, -0.06]]}, "notes_on_the_results": {"doubts": ["Above about 300 µΩ·cm, localisation and the functionals' too small gaps matter, so the true value may be far higher.", "The perfect crystal has few or slow carriers, which so few k-points sample poorly, so with few or weak defects the value may be off severalfold."]}, "run_times": ["relaxations with the learned potential PET-MAD, and not DFT, 4 runs (189 atoms): 90 to 203 s each on 4 vCPUs (AMD EPYC).", "PBEsol relaxation, in VASP, 8 runs (189 atoms): 218 to 2,562 s each on 32 vCPUs (AMD EPYC, Intel Xeon).", "r²SCAN single point with optical matrix elements, in VASP, 6 runs (189 atoms): 730 to 5,393 s each on 32 vCPUs (AMD EPYC, Intel Xeon).", "PBEsol single point with optical matrix elements, in VASP, 6 runs (189 atoms): 649 to 4,649 s each on 32 vCPUs (AMD EPYC).", "LDA single point with optical matrix elements, in VASP, 6 runs (189 atoms): 639 to 3,392 s each on 32 vCPUs (AMD EPYC, Intel Xeon)."]}